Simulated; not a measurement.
{"formula": "Y2In3Si", "space_group": "Pmm2", "property": "electric field gradients and quadrupole couplings", "method": {"name": "r²SCAN", "program": "dft", "known_error": "In our tests on 74 crystals, 83 quadrupole couplings of various elements lay typically 10% from the measured ones, and within 25% four times in five, though small ones can be far off."}, "notes": ["The gradients are for atoms at rest. Vzz is the tensor's principal value of largest size. A coupling is the size of eQVzz/h, for the isotope's tabulated quadrupole moment Q (Stone, IAEA, INDC(NDS)-0833, 2021). A site's number counts its element's sites in the structure's order.", "Spin–orbit coupling is left out, which can move the gradients at and beside In. In our tests it moved some heavy elements' by next to nothing, and Bi's in Bi₂Se₃ by over half."], "caution": "Some of these results are doubtful; see the notes after them.", "structure": {"cell": {"a": 3.901, "b": 4.639, "c": 8.018}, "sites": [["Y", "1a", 0, 0, 0], ["Y", "1b", 0, 0.5, 0.4577], ["In", "1c", 0.5, 0, 0.3079], ["In", "1c", 0.5, 0, 0.6503], ["In", "1d", 0.5, 0.5, 0.8315], ["Si", "1d", 0.5, 0.5, 0.1551]], "relaxed_in": "r²SCAN", "starting_structure": "a guess, made by putting other elements into a known structure and scaling its cell"}, "values": {"sites": {"Y1": {"Vzz_1e21_V_per_m2": 1.42, "asymmetry": 0.81}, "Y2": {"Vzz_1e21_V_per_m2": -1.96, "asymmetry": 0.06}, "In1": {"Vzz_1e21_V_per_m2": 3.7, "asymmetry": 0.2, "Vzz_axis": "along b", "isotope": "115In", "quadrupole_coupling_size_MHz": 69.1, "highest_NQR_line_MHz": 11.5}, "In2": {"Vzz_1e21_V_per_m2": 5.75, "asymmetry": 0.21, "Vzz_axis": "along a", "isotope": "115In", "quadrupole_coupling_size_MHz": 107, "highest_NQR_line_MHz": 17.8}, "In3": {"Vzz_1e21_V_per_m2": -4.9, "asymmetry": 0.93, "Vzz_axis": "along b", "isotope": "115In", "quadrupole_coupling_size_MHz": 91.4, "highest_NQR_line_MHz": 14.1}, "Si": {"Vzz_1e21_V_per_m2": -3.42, "asymmetry": 0.5}}}, "ground_state": {"method": "r²SCAN", "program": "dft", "energy_above_hull_meV_per_atom": 197, "magnetic_order": "none"}, "notes_on_the_results": {"notes": ["By Löwdin's projections, In1's p orbital along the axis of Vzz holds 0.70 electrons, and the two across it 0.81 each on average; In2's p orbital along the axis of Vzz holds 0.78 electrons, and the two across it 0.78 each on average; In3's p orbital along the axis of Vzz holds 0.80 electrons, and the two across it 0.76 each on average. These counts move charge from anions to cations, so they compare only between sites with like neighbours, and to about 0.03 electron. In our tests an imbalance of under 0.2 electron followed the gradient poorly.", "At Y1, Y2 and Si, a coarser mesh of k-points may change the gradient by up to a quarter, or by 0.04 × 10²¹ V/m² where it is small.", "Where the asymmetry is near 1, Vzz's sign and axis say little."]}, "run_times": {"this_property": ["r²SCAN single point with electric field gradients (6 atoms, 2,730 k-points): 18 s on 16 vCPUs (AMD EPYC).", "r²SCAN single point with electric field gradients (6 atoms, 1,296 k-points): 37 s on 4 vCPUs (AMD EPYC).", "r²SCAN single point (6 atoms, 594 k-points): 29 s on 4 vCPUs (AMD EPYC).", "Together these used 9.2 vCPU-minutes."]}}